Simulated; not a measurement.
{"property": "binding of a point defect to a dislocation", "host": "AlAs", "host_structure": "zinc-blende", "dislocation": "perfect 60° dislocation", "burgers_vector": "1/2⟨110⟩, 4.02 Å long", "line": "⟨110⟩", "glide_plane": "{111}", "core": "Al core", "form": "glide set, with a 5/7 ring and a single period (rings as seen along the line)", "defect": "interstitial O", "series": ["Interstitials at the perfect 60° dislocation (Al core) in AlAs, by defect", "Interstitial O at the dislocations of AlAs, by dislocation"], "definition": "The defect's energy in the perfect crystal less that at its best place found at the core, each over the same cell without it, so that a positive value means attraction. The defect is defined by the atoms added and removed, and may take any shape. The main value has the Fermi level at the middle of each method's own gap, and on each side the charge that HSE06 makes stable there, among those found. The cores' own bands keep their filling.", "cell": "A periodic cell of 576 atoms, 16.1 Å long along the line, has two straight dislocations of opposite sign. Each lies 20 Å from the nearest other, and the cell was strained to cancel its mean stress, except along the line. They were begun undissociated, and the cell is too small for widely split partials. The two cores are chemically unlike, and can carry opposite charges, which shifts each one's electrostatic potential. One dislocation takes the defect.", "method": "Plane-wave PAW DFT in our DFT code, at 0 K, with no vibrations or spin–orbit coupling. Every run has a cutoff of 330 eV (the middle of its fade, and below the program's default for many elements), with our DFT code's larger frozen core for As, and Gaussian smearing of 0.01 eV. r²SCAN relaxed the structures, at its own lattice. The values in HSE06 and a dielectric-dependent r²SCAN hybrid (12.1% exact exchange, which is 1/ε∞ in r²SCAN) are single points on those. Each supercell's energy follows our DFT code's search for lower electronic states, magnetic ones included. The reference is a perfect supercell of 576 atoms with the same length along the line. Forces are under 0.02 eV/Å, at the k-point (¼, ¼, ¼). Charged cells have Kumagai and Oba's correction, with r²SCAN's static permittivity (a mean of 10.3), and the two cells are aligned by the potential at the atoms farthest from the cores. A charge counts only where our own test finds its carriers bound to the defect, and not spread through the cell or along a core. A carrier that only a hybrid's own relaxation would trap is missed.", "search": "At the core the learned potential PET-MAD made 96 relaxations, from unlike hollows and other places and from random leaps. At each charge of the main search another learned potential relaxed 76 starts. In 192 more in all, the interstitial had changed places with a near atom. DFT relaxed 17 structures: the lowest of those, and at other charges its own lowest and some with a bond opened. The perfect crystal was searched likewise, with 12 in DFT.", "known_errors": "This kind of calculation missed its small check against measurements. In Si, r²SCAN binds neutral O 44% and neutral B 90% more strongly than measured, and neutral Au 53% more weakly, though measurements average over sites. A weaker check of sites, mostly against images of nitride alloys, passed with 9 of 10: in eight cases in GaN, AlN and diamond (four from one experiment) r²SCAN puts the solute on the observed side of the core, as its size alone would, and in GaN it picks the dislocation that gathers more Al, but not the one that gathers more Mg. Binding energies in other hosts, and the charge levels, are unchecked. In 15 repeats, a cell with 1.8 times the atoms changed r²SCAN's binding by 0.025 eV (3%) on average, and by up to 0.08 eV (20%) for a charged dopant in GaAs. In 5, a longer line changed it by 0.016 eV (1%) on average. In 29 random cases, two searches from different seeds, one twice as wide and neither with exchanges of atoms, gave main values within 0.05 eV in 25. For a vacancy and an interstitial in SiC they differed by 0.6 and 0.7 eV (19 and 66%). In 6 cases the energy at some charge differed by over 0.1 eV, so the other charges and the levels are less sure. On 67 bindings in 14 semiconductors, r²SCAN in VASP differed by 0.024 eV (2%) on average, and at most by 0.18 eV (43%), for Cu in InP. That leaves out five in which VASP ended in another spin state, and those in which it gave no value. In 58 tests of r²SCAN, PBEsol and RPBE on small cells, these settings gave forces within 0.5% of those at 600 eV with the default cores.", "charge": {"at_the_core": 0, "in_the_perfect_crystal": 0}, "binding_energy_eV": {"r²SCAN": 3.9, "HSE06": 3.75, "dielectric-dependent r²SCAN hybrid": 3.94}, "agreement": "All find attraction. They span 0.19 eV, or 5% of their mean size.", "by_charge": {"+2": {"r²SCAN at the core": "3 Al at 1.76–1.84 Å, 0.0 μB, but not stable while the clean core is neutral, so the core itself may hold these carriers", "r²SCAN in the perfect crystal": "leaves holes in a band"}, "+1": {"r²SCAN at the core": "3 Al at 1.81–1.84 Å, 1.0 μB, but not stable while the clean core is neutral, so the core itself may hold these carriers", "r²SCAN in the perfect crystal": "not calculated"}, "0": {"r²SCAN at the core": "3 Al at 1.75–1.91 Å, 0.0 μB", "r²SCAN in the perfect crystal": "1 Al + 1 As at 1.69–1.76 Å, 0.0 μB", "binding_eV": {"r²SCAN": 3.9, "HSE06": 3.75}}, "−1": {"r²SCAN at the core": "3 Al at 1.75–1.91 Å, 1.0 μB", "r²SCAN in the perfect crystal": "3 Al at 1.81–1.85 Å, 1.0 μB", "binding_eV": {"r²SCAN": 3.92}}, "−2": {"r²SCAN at the core": "3 Al at 1.76–1.91 Å, 0.0 μB, but not stable while the clean core is neutral, so the core itself may hold these carriers", "r²SCAN in the perfect crystal": "4 Al at 1.97–1.98 Å, 0.0 μB"}}, "charge_levels": {"about": "Transitions between the charges that count, in eV above the perfect crystal's valence edge, so with no shallow, hydrogen-like ones. HSE06 has only the charges that r²SCAN makes stable, or nearly so, in or near its gap, at the core or in the crystal. The core's are given only within the window in which the clean core stays neutral, as judged by the clean array's bands and by opening or forming a bond to trap two carriers, with like trials of one.", "r²SCAN": {"crystal's_gap": 1.81, "in_the_perfect_crystal": {"0/−2": 0.77}, "window": [0.4, 1.21], "at_the_core": "none found", "binding_eV_with_the_Fermi_level_at_the_window's_ends": [3.9, 3.04]}, "HSE06": {"crystal's_gap": 2.09, "in_the_perfect_crystal": {"0/−2": 1.05}, "window": [0.43, 1.48], "at_the_core": {"0/−1": 1.44}, "binding_eV_with_the_Fermi_level_at_the_window's_ends": [3.75, 2.93]}}, "by_place": {"about": "r²SCAN's binding at each unlike place that it relaxed, with the charge 0 there and in the perfect crystal.", "columns": ["x from the core's middle (Å)", "y", "the clean site's volume (% over the crystal's)", "nearest atoms", "binding (eV)"], "rows": [[0.6, 0.7, 5.7, "3 Al at 1.75–1.91 Å", 3.9], [0.5, 0.7, 5.7, "3 Al at 1.80–1.83 Å", 3.67], [0.4, 0.8, 4.8, "3 Al at 1.75–1.85 Å", 2.91], [0.5, 0.7, 4.8, "3 Al at 1.80–1.86 Å", 2.44]]}, "structures_in_r²SCAN": {"about": "Of the main states. Atoms are given in Å from the guest, with z along the line, and at the core y normal to {111}. The crystal's nearest neighbours are 2.46 Å apart. An interstitial's clean site is the six nearest atoms of the clean cell. A Löwdin charge depends on its basis, and suits only a comparison of the two places.", "clean_core": {"period_ang": 4.02, "in_8.03_ang_of_line": {"rings_of_3_4_5_or_7_atoms": {"5": 2, "7": 6}, "atoms_without_their_four_usual_neighbours": {"Al bonded to 1 Al and 2 As": 2, "Al bonded to 1 Al and 3 As": 2}}, "shortest_and_longest_bonds_ang": {"Al–As": [2.38, 2.64], "Al–Al": [2.53, 2.53]}, "least_and_greatest_bond_angle_deg": [92, 141]}, "at_the_core": {"ang_from_the_core's_middle": 0.9, "side": "the extra half-plane's (compressed)", "clean_site's_Voronoi_volume_percent_over_the_crystal's": 5.7, "electron's_potential_energy_at_the_clean_site_over_the_far_atoms'_eV": -0.05, "nearest_atoms": "3 Al at 1.75–1.91 Å", "host_atoms_that_moved_over_0.3_bonds": 1, "Lowdin_charge_e": -0.82, "moment_added_to_the_cell_muB": 0.0, "atoms": ["O 0.00 0.00 0.00", "Al -1.03 0.40 -1.36", "Al 1.78 0.09 -0.40", "Al -0.52 0.21 1.83", "As -1.09 2.58 1.76", "As 2.81 -1.05 1.41", "As 2.24 2.47 -0.38", "As -2.82 -1.05 -1.73", "As -1.03 2.58 -2.25", "As -2.64 -0.93 2.26", "Al 1.59 0.08 3.26", "As 2.41 -0.92 -2.58", "Al 1.17 3.39 1.64", "Al -3.97 -0.15 0.29", "Al -2.21 3.37 -0.20", "Al 1.96 -3.39 1.08", "As -0.61 -4.03 0.77", "Al -2.02 -3.42 -1.30", "Al 1.26 3.33 -2.40"]}, "in_the_perfect_crystal": {"nearest_atoms": "1 Al + 1 As at 1.69–1.76 Å", "host_atoms_that_moved_over_0.3_bonds": 0, "Lowdin_charge_e": -0.8, "moment_added_to_the_cell_muB": 0.0, "relaxation_volume_from_the_cell's_pressure_ang3": 12.9, "atoms": ["O 0.00 0.00 0.00", "Al 0.43 -1.63 0.00", "As 0.49 1.69 0.00", "As -1.91 -2.33 0.00", "Al -0.70 2.15 -2.09", "Al -0.70 2.15 2.09", "As 1.68 -2.21 -2.03", "As 1.68 -2.21 2.03", "Al 2.92 2.04 0.00", "As -2.95 1.14 -1.99", "As -2.95 1.14 1.99", "Al -2.95 -1.34 -1.98", "Al -2.95 -1.34 1.99", "As 0.50 1.15 -4.00", "As 0.50 1.15 4.00", "Al 0.49 -1.32 -3.99", "Al 0.49 -1.32 3.99"]}}, "run_times": ["r²SCAN relaxation of the host alone in the dipole's cell, with a search for lower electronic states, in our DFT code (576 atoms): 31 s on one H100.", "a search of a defect's sites and shapes, with the learned potential PET-MAD, 2 runs (576 atoms): 395 to 682 s each on 16 vCPUs (AMD EPYC, AMD EPYC 9755).", "r²SCAN relaxation of the defect in the dipole's cell, with a search for lower electronic states, in our DFT code, 17 runs (577 atoms): 32 to 219 s each on one H100.", "relaxations with a learned potential, and not DFT, 15 runs (577 atoms): 6 to 21 s each on one shared H100.", "r²SCAN relaxation of the host after the guest has left, in the dipole's cell, with a search for lower electronic states, in our DFT code, 9 runs (576 atoms): 34 to 50 s each on one H100.", "HSE06 single point of the defect in the dipole's cell, with a search for lower electronic states, in our DFT code, 4 runs (577 atoms): 54 to 60 s each on one H100.", "HSE06 single point of the host alone in the dipole's cell, with a search for lower electronic states, in our DFT code (576 atoms): 49 s on one H100.", "r²SCAN relaxation of carriers that the clean core traps, in the dipole's cell, with a search for lower electronic states, in our DFT code, 6 runs (576 atoms): 59 to 169 s each on one H100.", "HSE06 single point of carriers that the clean core traps, in the dipole's cell, with a search for lower electronic states, in our DFT code, 3 runs (576 atoms): 52 to 53 s each on one H100.", "dielectric-dependent r²SCAN hybrid single point of the defect in the dipole's cell, with a search for lower electronic states, in our DFT code (577 atoms): 72 s on one H100.", "dielectric-dependent r²SCAN hybrid single point of the host alone in the dipole's cell, with a search for lower electronic states, in our DFT code (576 atoms): 70 s on one H100.", "r²SCAN relaxation of the host alone in the perfect supercell, with a search for lower electronic states, in our DFT code (576 atoms): 24 s on one H100.", "r²SCAN relaxation of the defect in the perfect supercell, with a search for lower electronic states, in our DFT code, 12 runs (577 atoms): 30 to 363 s each on one H100.", "HSE06 single point of the defect in the perfect supercell, with a search for lower electronic states, in our DFT code, 2 runs (577 atoms): 54 to 63 s each on one H100.", "HSE06 single point of the host alone in the perfect supercell, with a search for lower electronic states, in our DFT code (576 atoms): 50 s on one H100.", "dielectric-dependent r²SCAN hybrid single point of the defect in the perfect supercell, with a search for lower electronic states, in our DFT code (577 atoms): 78 s on one H100.", "dielectric-dependent r²SCAN hybrid single point of the host alone in the perfect supercell, with a search for lower electronic states, in our DFT code (576 atoms): 72 s on one H100."]}